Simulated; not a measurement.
{"formula": "Cs4MnAs2S8", "space_group": "P-1", "property": "surface energy and band edges", "of": {"face": "(0 1 0)", "termination": "Cs, with S at 0.46 Å beneath it as cut"}, "method": {"name": "r²SCAN+rVV10 on a slab, with HSE06 for the band edges that are marked so", "program": "dft", "known_error": "Magnets with a gap are untested, and on ten faces of other crystals ionisation energies were on average 0.8 eV too low in r²SCAN and 0.4 eV off in HSE06, and up to 1.7 and 1.1 too low."}, "notes": ["The band edges are the crystal's own, and leave out the face's states in the gap.", "The moments are sizes, for each element's outermost atoms, however deep those lie. Each is within a sphere whose radius is about 0.4 of its atom's shortest bond, so a change in that bond at the face changes the value by that alone.", "The cut breaks 11.7 Cs–S (3.34 to 3.85 Å), 2.0 As–S (2.17 Å) and 2.0 Mn–S (2.84 Å) bonds per nm², besides 2.0 Cs–As (3.89 Å) contacts, for the two new faces together.", "The slab's atoms weren't shaken in DFT, so any distortion that orders the orbitals at the face may have been missed. In our tests with a U on six faces whose ions have a choice of orbitals, shaking lowered two surface energies, by 12 and 23%.", "The slab is bare and stoichiometric. A learned potential (PET-OMat) chose its cut and starting positions, from which r²SCAN+rVV10 relaxed it, with its middle held. A reconstruction may have been missed.", "The remaining notes are on the crystal's structure and ground state.", "Without a U, the gap in r²SCAN+rVV10 of a compound with moments on an open d shell can be several times too narrow.", "r²SCAN+rVV10 can choose the wrong magnetic order, or give one to a crystal that really has none."], "caution": "Some of these results are doubtful; see the notes after them.", "values": {"surface_energy_J_per_m2": 0.39, "ionisation_energy_eV": 4.13, "electron_affinity_eV": 2.3, "ionisation_energy_hse06_eV": 4.74, "electron_affinity_hse06_eV": 1.84, "gap_at_face_eV": 0.48, "empty_surface_states_below_conduction_bottom_eV": 1.35, "tensile_surface_stress_averaged_over_directions_N_per_m": 0.1, "outer_atoms_move_out_from_slab_middle_A": {"Cs": 0.44}, "moment_within_spheres_of_topmost_atoms_μB": {"Mn": 2.85}, "their_moment_within_spheres_in_the_crystal_μB": {"Mn": 4.38}}, "structure": {"cell": {"a": 9.325, "b": 9.421, "c": 11.258, "alpha": 105.17, "beta": 103.27, "gamma": 92.14}, "sites": [["Cs", "2i", 0.0751, 0.4784, 0.2505], ["Cs", "2i", 0.2432, 0.0258, 0.0488], ["Cs", "2i", 0.3826, 0.3158, 0.8775], ["Cs", "2i", 0.401, 0.2596, 0.4886], ["Mn", "2i", 0.1493, 0.8637, 0.5718], ["As", "2i", 0.0461, 0.8886, 0.2741], ["As", "2i", 0.3607, 0.6929, 0.756], ["S", "2i", 0.0074, 0.2561, 0.9143], ["S", "2i", 0.0198, 0.1163, 0.273], ["S", "2i", 0.0961, 0.1649, 0.6098], ["S", "2i", 0.1963, 0.5947, 0.577], ["S", "2i", 0.2655, 0.8683, 0.3837], ["S", "2i", 0.2775, 0.6729, 0.9135], ["S", "2i", 0.3931, 0.9236, 0.7494], ["S", "2i", 0.4345, 0.4097, 0.2363]], "relaxed_in": "r²SCAN+rVV10", "starting_structure": "a measured one from the Crystallography Open Database", "slab": {"atoms": 120, "thickness_A": 36.2, "surface_cell": {"a": 9.32, "b": 11.26, "gamma": 103.3}}}, "ground_state": {"method": "r²SCAN+rVV10", "program": "dft", "energy_above_hull_meV_per_atom": 5, "magnetic_order": "antiferromagnetic"}, "notes_on_the_results": {"notes": ["Relaxing moves Cs atoms by up to 3.9 Å, so the values are of a face that has rearranged, and may no longer end as it was cut.", "The slab was started in the crystal's magnetic order, and no other was tried at the face. Some Mn atoms near a face lost over 1.5 μB. That may be real, but the run may also have settled in a higher state, which would make its values false.", "Another cut of this face gives 0.26 J/m²."]}, "run_times": {"this_property": ["The learned potential PET-OMat, first guess at the structure, which DFT may not use (60 atoms): 11 s on 4 vCPUs (AMD EPYC).", "The learned potential PET-OMat, screening and relaxations of candidate slabs, 4 runs: from 88 s (at most 96 atoms, 1 face) to 12 min (at most 200 atoms, 11 faces) on 16 vCPUs (AMD EPYC), summing to 17 min.", "r²SCAN+rVV10 relaxation in a fixed cell, 9 runs (spin-polarised, cell with vacuum): from 64 s (60 atoms, 2 k-points, 5 steps) to 9.3 min (120 atoms, 6 k-points, 8 steps) on 16 vCPUs (AMD EPYC), summing to 28 min.", "r²SCAN+rVV10 relaxation in a fixed cell (180 atoms, 2 k-points, spin-polarised, cell with vacuum, 6 steps): 4.0 min on 32 vCPUs (AMD EPYC).", "r²SCAN+rVV10 single point, 19 runs (spin-polarised): from 42 s (60 atoms, 10 k-points) to 7.0 min (120 atoms, 12 k-points, cell with vacuum) on 16 vCPUs (AMD EPYC), summing to 37 min.", "r²SCAN+rVV10 single point with band energies, 6 runs (spin-polarised): from 35 s (60 atoms, 6 k-points, bands at 1 k-point) to 12 min (180 atoms, 2 k-points, bands at 10 k-points, cell with vacuum) on 16 vCPUs (AMD EPYC), summing to 42 min.", "HSE06 single point with band energies (60 atoms, 4 k-points, bands at 2 k-points, spin-polarised): 4.0 min on 32 vCPUs (AMD EPYC).", "HSE06 single point, 5 runs (spin-polarised, cell with vacuum): from 4.4 min (60 atoms, 2 k-points) to 9.4 min (60 atoms, 4 k-points) on 16 vCPUs (AMD EPYC), summing to 33 min.", "Together these used 46 vCPU-hours.", "These runs were for 5 cuts of its faces together."]}}